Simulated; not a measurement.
{"material": "BaHf₀.₅Ti₀.₅O₃/SrSnO₃ on BaHf₀.₅Ti₀.₅O₃(001)", "family": "junctions of perovskite oxides", "design": {"substrate": "BaHf0.5Ti0.5O3", "face": "001", "first": "BaHf0.5Ti0.5O3", "second": "SrSnO3"}, "junction": "BaHf₀.₅Ti₀.₅O₃/SrSnO₃ on BaHf₀.₅Ti₀.₅O₃(001)", "structure": "perovskite", "substrate": "BaHf₀.₅Ti₀.₅O₃", "face": "(001)", "method": {"program": "dft", "version": "0.2.0 for most permittivities and relaxations of superlattices", "settings": "PAW at 520 eV. Each layer is relaxed in r²SCAN as a strained bulk crystal. Its band edges are those of a dielectric-dependent hybrid, which is PBE0 with its share of exact exchange set once to the inverse of the layer's electronic permittivity in r²SCAN. r²SCAN adds the shifts from a finer k-mesh and from spin–orbit coupling. The potentials at the atoms of an r²SCAN superlattice line up the two layers, whose middles are held while the interfaces relax, and the barriers are the mean of its two interfaces'."}, "check_against_measurements": {"summary": "The barrier for holes was compared with five measured junctions (Schafranek et al., 2011; Treske et al., 2015; Baniecki et al., 2017; Kim et al., 2019; Hoffmann et al., 2026), which are too few for a verdict. Two of the five are photoemission values that their authors think 0.3 and 0.4 eV too small, and two more junctions were left out since laboratories disagree. Its mean error was 0.58 eV in a value, more than the measured values' mean size of 0.34 eV, and 0.43 eV in a change between two junctions, which beats predicting no change (0.73 eV) only through one of the five. Two barriers calculated as 1.1 eV were measured as 0.16 and 0.30 eV, and one calculated as −0.54 eV as 0.15 eV. HSE06, which hadn't been chosen beforehand, did better on the same five, with 0.37 eV in a value and 0.16 eV in a change. The barrier for electrons did worse than predicting no change, with a mean error of 1.2 eV on six junctions, whose values were derived from valence offsets and gaps, or from tunnelling fits that their authors call underestimates (Kim et al., 2017 and 2019; Cho et al., 2021). Alloys and the gaps are unchecked.", "properties": {"barrier for holes": {"bar": "missed, with too few cases, an error in a change of 0.43 eV, against a bar of 0.35 and 0.73 for predicting no change, and an error in a value of 0.58 eV, against a bar of 0.17", "least_change_taken_as_resolved": "0.75 eV"}}, "failed": {"barrier for electrons": "an error in a change of 0.83 eV, against a bar of 0.13 and 0.27 for predicting no change"}}, "warnings": "An alloy is one small ordered cell, the interfaces are undoped, and the atoms don't vibrate. Whether a layer could be grown, or would relax its strain, separate or take another structure, is untested. Each bulk layer keeps a centre of inversion, so a ferroelectric is calculated unpolarised. The superlattice's free planes can polarise. In five junctions with a titanate, barring their moves in the plane changed the r²SCAN line-up by up to 0.05 eV. Relaxed in the DFT code's r²SCAN, eleven alloys' lattice constants lay from 0.1% below to 0.8% above the interpolated ones, so an alloy's strains can be out by that much. Two B cations in equal amounts are in rock-salt order, whose gap may be far from a random alloy's. The layers share an AO plane at one interface and a BO₂ plane at the other, and the barriers are the mean of the two. Those planes leave no charge even where the cations' valences differ, so any electron gas is left out.", "definitions": "The barrier for electrons is the second layer's conduction edge less the first's, and that for holes is the first's valence edge less the second's. Of the four methods, the last is the result, and the only one that the check against measurements speaks of. The substrate only sets the lattice in the plane. Strain is positive under tension, against a lattice that in an alloy is interpolated linearly between calculated ones.", "barriers_from_the_first_layer_into_the_second_eV": {"r²SCAN": {"electrons": -0.503, "holes": 0.114}, "HSE06": {"electrons": -0.789, "holes": 0.21}, "dielectric-dependent hybrid": {"electrons": -0.649, "holes": 0.518}, "that hybrid with spin–orbit coupling": {"electrons": -0.62, "holes": 0.523}}, "calculated_alignment": "staggered (type II)", "layers": [{"material": "BaHf₀.₅Ti₀.₅O₃", "is_an_ordered_model_of_an_alloy": true, "strains_along_the_cell_vectors_in_the_plane_percent": [0.0, 0.0], "principal_strains_in_the_plane_percent": [0.0, 0.0], "strain_along_the_growth_percent": -0.14, "mean_bonds_A": {"Hf–O": 2.094, "Ti–O": 1.99}, "mean_B_O_B_angles_degrees": {"in the plane": 180.0, "across the plane": 180.0}, "electronic_permittivity_r2scan": 5.04, "share_of_exact_exchange": 0.198, "orbitals_of_the_edges_r2scan": {"valence": {"O 2p": 1.0}, "conduction": {"O 2p": 0.021, "Hf 5d": 0.252, "Ti 3d": 0.725}}, "gap_eV": {"r²SCAN": 2.891, "HSE06": 3.982, "dielectric-dependent hybrid": 4.246, "that hybrid with spin–orbit coupling": 4.217}, "structure_before_relaxing_A": {"symbols": ["O", "O", "O", "O", "O", "O", "O", "O", "O", "O", "O", "O", "Hf", "Ti", "Ti", "Hf", "Ba", "Ba", "Ba", "Ba"], "cell": [[5.778, 0.0, 0.0], [0.0, 5.778, 0.0], [0.0, 0.0, 8.171]], "positions": [[1.30005, 1.58895, -0.204283], [4.18905, 1.30005, 0.204283], [1.58895, 4.47795, -0.204283], [4.47795, 4.18905, 0.204283], [0.288888, 0.0, 2.04275], [2.600112, 2.889, 2.04275], [1.30005, 1.58895, 4.289783], [4.18905, 1.30005, 3.881217], [1.58895, 4.47795, 4.289783], [4.47795, 4.18905, 3.881217], [-0.288888, 0.0, 6.12825], [3.177888, 2.889, 6.12825], [0.0, 0.0, 0.0], [2.889, 2.889, 0.0], [0.0, 0.0, 4.0855], [2.889, 2.889, 4.0855], [2.889, 0.0, 2.04275], [0.0, 2.889, 2.04275], [2.889, 0.0, 6.12825], [0.0, 2.889, 6.12825]]}, "structure_after_relaxing_A": {"symbols": ["O", "O", "O", "O", "O", "O", "O", "O", "O", "O", "O", "O", "Hf", "Ti", "Ti", "Hf", "Ba", "Ba", "Ba", "Ba"], "cell": [[5.778, 0.0, 0.0], [0.0, 5.778, 0.0], [0.000315, 0.0, 8.159659]], "positions": [[1.48122, 1.480787, 8.159056], [4.297213, 1.480911, 0.000576], [1.481102, 4.297089, 8.159083], [4.297095, 4.297213, 0.000603], [0.000935, -1.6e-05, 2.092254], [2.888222, 2.888984, 1.987575], [1.40837, 1.408089, 4.080405], [4.370063, 1.408213, 4.079227], [1.408252, 4.369787, 4.080432], [4.369945, 4.369911, 4.079254], [5.77738, 1.6e-05, 6.067405], [2.890092, 2.889016, 6.172083], [0.0, 0.0, -0.0], [2.889, 2.889, -0.0], [0.000157, 0.0, 4.079829], [2.889157, 2.889, 4.079829], [2.889064, 1.9e-05, 2.039923], [9.3e-05, 2.889019, 2.039907], [2.889251, -1.9e-05, 6.119736], [0.000221, 2.888981, 6.119752]]}}, {"material": "SrSnO₃", "is_an_ordered_model_of_an_alloy": false, "strains_along_the_cell_vectors_in_the_plane_percent": [0.96, 0.96], "principal_strains_in_the_plane_percent": [0.96, 0.96], "strain_along_the_growth_percent": -0.78, "mean_bonds_A": {"Sn–O": 2.068}, "mean_B_O_B_angles_degrees": {"in the plane": 159.2, "across the plane": 156.7}, "electronic_permittivity_r2scan": 4.02, "share_of_exact_exchange": 0.249, "orbitals_of_the_edges_r2scan": {"valence": {"O 2p": 0.992, "Sr 4p": 0.006}, "conduction": {"O 2s": 0.231, "O 2p": 0.218, "Sn 5s": 0.453, "Sr 4s": 0.007, "Sr 5s": 0.091}}, "gap_eV": {"r²SCAN": 2.502, "HSE06": 3.402, "dielectric-dependent hybrid": 4.114, "that hybrid with spin–orbit coupling": 4.119}, "structure_before_relaxing_A": {"symbols": ["O", "O", "O", "O", "O", "O", "O", "O", "O", "O", "O", "O", "Sn", "Sn", "Sn", "Sn", "Sr", "Sr", "Sr", "Sr"], "cell": [[5.778, 0.0, 0.0], [0.0, 5.778, 0.0], [0.0, 0.0, 8.047684]], "positions": [[1.30005, 1.58895, -0.201181], [4.18905, 1.30005, 0.201181], [1.58895, 4.47795, -0.201181], [4.47795, 4.18905, 0.201181], [0.288916, 0.0, 2.011921], [2.600084, 2.889, 2.011921], [1.30005, 1.58895, 4.225023], [4.18905, 1.30005, 3.822661], [1.58895, 4.47795, 4.225023], [4.47795, 4.18905, 3.822661], [-0.288916, 0.0, 6.035763], [3.177916, 2.889, 6.035763], [0.0, 0.0, 0.0], [2.889, 2.889, 0.0], [0.0, 0.0, 4.023842], [2.889, 2.889, 4.023842], [2.889, 0.0, 2.011921], [0.0, 2.889, 2.011921], [2.889, 0.0, 6.035763], [0.0, 2.889, 6.035763]]}, "structure_after_relaxing_A": {"symbols": ["O", "O", "O", "O", "O", "O", "O", "O", "O", "O", "O", "O", "Sn", "Sn", "Sn", "Sn", "Sr", "Sr", "Sr", "Sr"], "cell": [[5.778, 0.0, 0.0], [0.0, 5.778, 0.0], [0.0, 0.0, 8.030575]], "positions": [[1.277321, 1.6096, 7.737275], [4.166321, 1.2794, 0.2933], [1.611679, 4.4986, 7.737275], [4.500679, 4.1684, 0.2933], [0.406048, 0.083814, 2.007644], [2.482952, 2.972814, 2.007644], [1.277321, 1.6096, 4.308588], [4.166321, 1.2794, 3.721987], [1.611679, 4.4986, 4.308588], [4.500679, 4.1684, 3.721987], [5.371952, -0.083814, 6.022931], [3.295048, 2.805186, 6.022931], [0.0, 0.0, -0.0], [2.889, 2.889, -0.0], [0.0, -0.0, 4.015287], [2.889, 2.889, 4.015287], [2.920742, -0.149544, 2.007644], [-0.031742, 2.739456, 2.007644], [2.857258, 0.149544, 6.022931], [0.031742, 3.038544, 6.022931]]}}], "superlattice": {"thicknesses_A": {"BaHf₀.₅Ti₀.₅O₃": 22.4, "SrSnO₃": 26.1}, "atoms_held": [1, 3, 6, 8, 11, 14, 17, 20, 23, 26, 29, 31, 34, 36, 39, 42, 45, 48, 51, 53, 56, 59, 63, 66, 70, 73, 76, 79, 82, 85, 89, 92, 95, 98, 102, 105, 108, 111, 115, 118], "structure_before_relaxing_A": {"symbols": ["O", "O", "O", "O", "O", "O", "O", "O", "O", "O", "O", "O", "O", "O", "O", "O", "O", "O", "O", "O", "O", "O", "O", "O", "O", "O", "O", "O", "O", "O", "O", "O", "O", "Hf", "Hf", "Hf", "Ti", "Ti", "Ti", "Ti", "Ti", "Hf", "Hf", "Hf", "Ba", "Ba", "Ba", "Ba", "Ba", "Ba", "Ba", "Ba", "Ba", "Ba", "Ba", "O", "O", "O", "O", "O", "O", "O", "O", "O", "O", "O", "O", "O", "O", "O", "O", "O", "O", "O", "O", "O", "O", "O", "O", "O", "O", "O", "O", "O", "O", "O", "O", "O", "O", "O", "O", "O", "O", "O", "Sn", "Sn", "Sn", "Sn", "Sn", "Sn", "Sn", "Sn", "Sn", "Sn", "Sn", "Sn", "Sn", "Sr", "Sr", "Sr", "Sr", "Sr", "Sr", "Sr", "Sr", "Sr", "Sr", "Sr", "Sr", "Sr"], "cell": [[5.778, 0.0, 0.0], [0.0, 5.778, 0.0], [0.000866, 0.0, 48.538431]], "positions": [[1.481771, 1.480787, 48.537828], [1.48122, 1.480787, 8.159056], [1.481535, 1.480787, 16.318715], [4.297528, 1.480911, 8.160235], [4.297843, 1.480911, 16.319894], [1.481653, 4.297089, 48.537855], [1.481102, 4.297089, 8.159083], [1.481417, 4.297089, 16.318742], [4.29741, 4.297213, 8.160262], [4.297725, 4.297213, 16.319921], [0.000935, 5.777984, 2.092254], [0.00125, 5.777984, 10.251913], [0.001565, 5.777984, 18.411572], [2.888222, 2.888984, 1.987575], [2.888537, 2.888984, 10.147234], [2.888852, 2.888984, 18.306893], [1.40837, 1.408089, 4.080405], [1.408685, 1.408089, 12.240064], [1.409, 1.408089, 20.399723], [4.370063, 1.408213, 4.079227], [4.370378, 1.408213, 12.238886], [4.370693, 1.408213, 20.398545], [1.408252, 4.369787, 4.080432], [1.408567, 4.369787, 12.240091], [1.408882, 4.369787, 20.39975], [4.369945, 4.369911, 4.079254], [4.37026, 4.369911, 12.238913], [4.370575, 4.369911, 20.398572], [5.77738, 1.6e-05, 6.067405], [5.777695, 1.6e-05, 14.227064], [2.890092, 2.889016, 6.172083], [2.890407, 2.889016, 14.331742], [2.890722, 2.889016, 22.491401], [0.0, -0.0, 0.0], [0.000315, -0.0, 8.159659], [0.00063, -0.0, 16.319318], [2.889315, 2.889, 8.159659], [2.88963, 2.889, 16.319318], [0.000157, -0.0, 4.079829], [0.000472, -0.0, 12.239488], [0.000787, -0.0, 20.399147], [2.889157, 2.889, 4.079829], [2.889472, 2.889, 12.239488], [2.889787, 2.889, 20.399147], [2.889064, 1.9e-05, 2.039923], [2.889379, 1.9e-05, 10.199582], [2.889694, 1.9e-05, 18.359241], [9.3e-05, 2.889019, 2.039907], [0.000408, 2.889019, 10.199566], [0.000723, 2.889019, 18.359225], [2.889251, 5.777981, 6.119736], [2.889566, 5.777981, 14.279395], [0.000221, 2.888981, 6.119752], [0.000536, 2.888981, 14.279411], [0.000851, 2.888981, 22.43907], [1.278187, 1.6096, 24.153406], [1.278187, 1.6096, 32.183981], [1.278187, 1.6096, 40.214556], [4.167187, 1.2794, 24.740006], [4.167187, 1.2794, 32.770581], [4.167187, 1.2794, 40.801156], [4.166321, 1.2794, 0.2933], [1.612545, 4.4986, 24.153406], [1.612545, 4.4986, 32.183981], [1.612545, 4.4986, 40.214556], [4.501545, 4.1684, 24.740006], [4.501545, 4.1684, 32.770581], [4.501545, 4.1684, 40.801156], [4.500679, 4.1684, 0.2933], [0.406914, 0.083814, 26.45435], [0.406914, 0.083814, 34.484925], [0.406914, 0.083814, 42.5155], [2.483818, 2.972814, 26.45435], [2.483818, 2.972814, 34.484925], [2.483818, 2.972814, 42.5155], [1.278187, 1.6096, 28.755294], [1.278187, 1.6096, 36.785869], [1.278187, 1.6096, 44.816444], [4.167187, 1.2794, 28.168693], [4.167187, 1.2794, 36.199268], [4.167187, 1.2794, 44.229843], [1.612545, 4.4986, 28.755294], [1.612545, 4.4986, 36.785869], [1.612545, 4.4986, 44.816444], [4.501545, 4.1684, 28.168693], [4.501545, 4.1684, 36.199268], [4.501545, 4.1684, 44.229843], [5.372818, 5.694186, 22.439062], [5.372818, 5.694186, 30.469637], [5.372818, 5.694186, 38.500212], [5.372818, 5.694186, 46.530787], [3.295914, 2.805186, 30.469637], [3.295914, 2.805186, 38.500212], [3.295914, 2.805186, 46.530787], [0.000866, -0.0, 24.446706], [0.000866, -0.0, 32.477281], [0.000866, -0.0, 40.507856], [2.889866, 2.889, 24.446706], [2.889866, 2.889, 32.477281], [2.889866, 2.889, 40.507856], [2.889, 2.889, 0.0], [0.000866, -0.0, 28.461993], [0.000866, -0.0, 36.492568], [0.000866, -0.0, 44.523143], [2.889866, 2.889, 28.461993], [2.889866, 2.889, 36.492568], [2.889866, 2.889, 44.523143], [2.921608, 5.628456, 26.45435], [2.921608, 5.628456, 34.484925], [2.921608, 5.628456, 42.5155], [5.747124, 2.739456, 26.45435], [5.747124, 2.739456, 34.484925], [5.747124, 2.739456, 42.5155], [2.858124, 0.149544, 22.439062], [2.858124, 0.149544, 30.469637], [2.858124, 0.149544, 38.500212], [2.858124, 0.149544, 46.530787], [0.032608, 3.038544, 30.469637], [0.032608, 3.038544, 38.500212], [0.032608, 3.038544, 46.530787]]}, "structure_after_relaxing_A": {"symbols": ["O", "O", "O", "O", "O", "O", "O", "O", "O", "O", "O", "O", "O", "O", "O", "O", "O", "O", "O", "O", "O", "O", "O", "O", "O", "O", "O", "O", "O", "O", "O", "O", "O", "Hf", "Hf", "Hf", "Ti", "Ti", "Ti", "Ti", "Ti", "Hf", "Hf", "Hf", "Ba", "Ba", "Ba", "Ba", "Ba", "Ba", "Ba", "Ba", "Ba", "Ba", "Ba", "O", "O", "O", "O", "O", "O", "O", "O", "O", "O", "O", "O", "O", "O", "O", "O", "O", "O", "O", "O", "O", "O", "O", "O", "O", "O", "O", "O", "O", "O", "O", "O", "O", "O", "O", "O", "O", "O", "O", "Sn", "Sn", "Sn", "Sn", "Sn", "Sn", "Sn", "Sn", "Sn", "Sn", "Sn", "Sn", "Sn", "Sr", "Sr", "Sr", "Sr", "Sr", "Sr", "Sr", "Sr", "Sr", "Sr", "Sr", "Sr", "Sr"], "cell": [[5.778, 0.0, 0.0], [0.0, 5.778, 0.0], [0.000866, 0.0, 48.538431]], "positions": [[1.391761, 1.529599, 48.337976], [1.48122, 1.480787, 8.159056], [1.478885, 1.484617, 16.305948], [4.297528, 1.480911, 8.160235], [4.29725, 1.483137, 16.32988], [1.526439, 4.412328, 48.333258], [1.481102, 4.297089, 8.159083], [1.480914, 4.299106, 16.303567], [4.29741, 4.297213, 8.160262], [4.297791, 4.298177, 16.328007], [0.099147, 5.785228, 2.107164], [0.00125, 5.777984, 10.251913], [0.042762, 5.774767, 18.41139], [2.769158, 2.901931, 2.042878], [2.888537, 2.888984, 10.147234], [2.852854, 2.892856, 18.29726], [1.408603, 1.404288, 4.13443], [1.408685, 1.408089, 12.240064], [1.435188, 1.389427, 20.461795], [4.3683, 1.417863, 4.05923], [4.370378, 1.408213, 12.238886], [4.384861, 1.413591, 20.323809], [1.396731, 4.369973, 4.135584], [1.408567, 4.369787, 12.240091], [1.427815, 4.382885, 20.474478], [4.36052, 4.376089, 4.060386], [4.37026, 4.369911, 12.238913], [4.359604, 4.389333, 20.339462], [5.755936, 0.002871, 6.076485], [5.777695, 1.6e-05, 14.227064], [2.901103, 2.891152, 6.185082], [2.890407, 2.889016, 14.331742], [3.053395, 2.828622, 22.423257], [-0.012358, 0.020627, -0.015992], [0.000315, 0.0, 8.159659], [0.000174, 0.002645, 16.320821], [2.889315, 2.889, 8.159659], [2.88186, 2.892225, 16.312601], [0.026329, 0.000656, 4.0848], [0.000472, 0.0, 12.239488], [-0.034845, 0.019303, 20.408828], [2.889034, 2.890543, 4.104946], [2.889472, 2.889, 12.239488], [2.887683, 2.907295, 20.380618], [2.901613, -0.000105, 2.078888], [2.889379, 1.9e-05, 10.199582], [2.880857, 0.00803, 18.354533], [-0.007385, 2.890015, 2.081724], [0.000408, 2.889019, 10.199566], [-0.002607, 2.896311, 18.347699], [2.896023, 5.779313, 6.134451], [2.889566, 5.777981, 14.279395], [-0.001563, 2.889467, 6.135026], [0.000536, 2.888981, 14.279411], [0.012601, 2.914384, 22.390649], [1.321095, 1.569771, 24.288414], [1.278187, 1.6096, 32.183981], [1.280411, 1.607943, 40.205658], [4.197904, 1.275222, 24.650635], [4.167187, 1.2794, 32.770581], [4.169816, 1.280752, 40.795267], [4.268855, 1.395925, 0.124224], [1.660979, 4.520804, 24.19945], [1.612545, 4.4986, 32.183981], [1.612073, 4.496994, 40.204243], [4.512337, 4.163915, 24.673686], [4.501545, 4.1684, 32.770581], [4.501357, 4.169583, 40.794854], [4.404778, 4.274158, 0.119967], [0.372445, 0.042225, 26.459061], [0.406914, 0.083814, 34.484925], [0.4115, 0.083108, 42.495576], [2.526529, 2.98169, 26.461371], [2.483818, 2.972814, 34.484925], [2.483054, 2.976217, 42.49646], [1.273279, 1.614482, 28.733318], [1.278187, 1.6096, 36.785869], [1.271344, 1.617296, 44.781756], [4.162945, 1.270222, 28.164459], [4.167187, 1.2794, 36.199268], [4.160387, 1.26618, 44.225006], [1.6197, 4.4994, 28.756833], [1.612545, 4.4986, 36.785869], [1.626626, 4.506081, 44.787736], [4.515403, 4.152183, 28.186824], [4.501545, 4.1684, 36.199268], [4.513391, 4.154915, 44.229224], [5.57769, 5.78128, 22.372421], [5.375633, 5.698912, 30.47084], [5.372818, 5.694186, 38.500212], [5.460513, 5.734362, 46.492846], [3.295481, 2.795936, 30.472958], [3.295914, 2.805186, 38.500212], [3.251999, 2.827364, 46.489973], [0.029704, -0.021693, 24.437931], [0.000866, 0.0, 32.477281], [0.001952, -0.000479, 40.497776], [2.892247, 2.875959, 24.458906], [2.889866, 2.889, 32.477281], [2.890522, 2.888893, 40.498516], [2.90359, 2.909201, -0.02999], [-0.001479, -0.006237, 28.463788], [0.000866, 0.0, 36.492568], [0.011012, -0.007122, 44.492468], [2.898296, 2.890118, 28.468274], [2.889866, 2.889, 36.492568], [2.884976, 2.882633, 44.495129], [2.913283, 5.645276, 26.421359], [2.921608, 5.628456, 34.484925], [2.924186, 5.624861, 42.501866], [5.764784, 2.735864, 26.459552], [5.747124, 2.739456, 34.484925], [5.74786, 2.735539, 42.502542], [2.887848, 0.059988, 22.360063], [2.858718, 0.149365, 30.466986], [2.858124, 0.149544, 38.500212], [2.892775, 0.112466, 46.513255], [0.035268, 3.036686, 30.466831], [0.032608, 3.038544, 38.500212], [0.015298, 2.996093, 46.514643]]}}, "run_times": ["r²SCAN relaxation of a strained layer in the DFT code, 4 runs (20 atoms): 38 to 92 s each on 16 vCPUs (AMD EPYC, Intel Xeon).", "r²SCAN bands and permittivity of a strained layer in the DFT code, 2 runs (20 atoms): 69 to 107 s each on 16 vCPUs (AMD EPYC, Intel Xeon).", "r²SCAN, HSE06, dielectric-dependent hybrid and spin–orbit levels of a strained layer in the DFT code, 2 runs (20 atoms): 170 to 243 s each on 16 vCPUs (Intel Xeon).", "r²SCAN relaxation of the superlattice (120 atoms): 174 s on 16 vCPUs (AMD EPYC)."]}